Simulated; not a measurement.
{"formula": "Pd8SnGe2", "space_group": "Immm", "property": "Mössbauer parameters", "of": {"nucleus": "119Sn"}, "method": {"name": "r²SCAN", "program": "dft", "known_error": "In our tests its isomer shifts missed 27 measured ones by 0.12 mm/s on average, and its splittings were typically a quarter off, and too large for tin(II)."}, "notes": ["The parameters are for atoms at rest. Velocities are for the γ ray of 23.87 keV. The splitting has the sign of eQVzz, for the excited level's tabulated quadrupole moment Q of −132 mb (Stone, IAEA, INDC(NDS)-0833, 2021).", "The isomer shift is against CaSnO₃ or SnO₂, from the density at the nucleus by a straight line that is fitted to the measured shifts of 27 sites. How well it ranks similar crystals hasn't been tested.", "Spin–orbit coupling is left out, which can move the gradients at and beside Sn. In our tests it moved some heavy elements' by next to nothing, and Bi's in Bi₂Se₃ by over half."], "structure": {"cell": {"a": 3.959, "b": 7.104, "c": 12.209}, "sites": [["Pd", "4g", 0, 0.3036, 0], ["Pd", "4i", 0, 0, 0.1487], ["Pd", "8l", 0, 0.2205, 0.3343], ["Sn", "2b", 0, 0.5, 0.5], ["Ge", "4j", 0.5, 0, 0.3223]], "relaxed_in": "r²SCAN", "starting_structure": "a calculated one from the Alexandria database"}, "values": {"sites": {"Sn": {"isomer_shift_mm_per_s": 1.49, "quadrupole_splitting_mm_per_s": 0.34, "Vzz_1e21_V_per_m2": -3.73, "asymmetry": 0.75, "Vzz_axis": "along c"}}}, "ground_state": {"method": "r²SCAN", "program": "dft", "energy_above_hull_meV_per_atom": 38, "magnetic_order": "none"}, "notes_on_the_results": {"notes": ["At Sn, a coarser mesh of k-points changes the quadrupole splitting by 0.02 mm/s.", "By Löwdin's projections, Sn's valence shell holds 1.34 s and 2.61 p electrons, of which the p orbital along the axis of Vzz holds 0.87 electrons, and the two across it 0.87 each on average. These counts move charge from anions to cations, so they compare only between sites with like neighbours, and to about 0.03 electron. In our tests an imbalance of under 0.2 electron followed the gradient poorly. In a few test crystals an s electron was worth about +3.6 mm/s of shift, and a p electron −0.4."]}, "run_times": {"this_property": ["r²SCAN single point with electric field gradients (11 atoms, 1,080 k-points): 33 s on 16 vCPUs (Intel Xeon).", "r²SCAN single point with electric field gradients (11 atoms, 540 k-points): 43 s on 4 vCPUs (Intel Xeon).", "r²SCAN single point (11 atoms, 540 k-points): 81 s on 4 vCPUs (Intel Xeon).", "Together these used 17 vCPU-minutes."]}}